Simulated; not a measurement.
{"film": "amorphous TiSi₂O₆", "gas": "Ar", "method": "Plane-wave PAW DFT in VASP 6.6.1, at Γ, in fixed periodic cells with one neutral molecule or atom of the gas. The learned potential PET-MAD-S 1.6, with D3, proposed the sites and paths, and chose the optimiser's steps. Any structure here was then relaxed on r²SCAN+rVV10's own forces, with a cutoff of 400 eV and VASP's standard PAW datasets for most non-metals. Those settings also gave the vibrations, and leave multiple bonds such as N₂'s about 1% too long. Energies are single points at those structures, with more accurate datasets and a cutoff of 600 eV, in r²SCAN+rVV10, rev-vdW-DF2, PBE0-D3(BJ) and r²SCAN. The last lacks long-range dispersion, and any of them may prefer another site or path than the first's. Spin is assumed to be absent. Energies have no zero-point or thermal term, unless they say so.", "cells": "The film is modelled by 5 periodic cells, with no surface, which were chosen from 8 for a low energy and a wide gap. They were quenched from the melt, with springs to keep hot anions from pairing: 3 by the learned potential NEP89, under 1 GPa, at a median of about 10 K/ps and 2 by the learned potential PET-MAD-S 1.6 at a median of about 300 K/ps. The learned potential PET-MAD-S 1.6 then annealed each briefly and kept whichever of 210 or more local disturbances lowered it, and r²SCAN+rVV10 relaxed it to zero stress. This case tried 5 of them, with their atoms relaxed again in VASP.", "check_against_measurements": "This case has no verdict of its own. r²SCAN+rVV10's medians, with zero-point energy, were compared with measurements by marks that were set beforehand. Plain, melt-quenched amorphous SiO₂ passes, against silica glass. For He, Ne, H₂, O₂, Ar and N₂ the barriers to diffusion are off by 0.11 eV (14%) on average, and the permeabilities, at 200 to 1,000 °C, by a factor of 5. With Kr too, the permeabilities' activation energies are off by 0.16 eV (19%). Ar's barriers are too high, and O₂'s and N₂'s too low. SiO₂ of ordinary density that was built by bond switching is too open: its permeabilities are about 30 times too high, and their activation energies just miss their mark of 25%. A looser set of four barriers to diffusion, whose real films may differ from these cells, is off by 44%, and misses its mark of 35%. He's in amorphous ZrSiO₄ is within 1%, and water's is too low by under 10% in SiO₂ and by about a quarter in porous SiCOH, but H₂'s in hydrogenated carbon is six times too high. Against membranes that probably have pores or defects, with no mark, the activation energies of He and H₂ in SiC:H are six to eight times too high, and in the most methylated SiCOH, He's is about 20% too high and CO₂'s a third of the measured one. So a deposited film may pass a gas far more easily than these cells do.", "known_errors": "These are of the barrier to permeation in r²SCAN+rVV10, with percentages of the values' mean size. A case's cells scatter by 0.42 eV (37%) on average, as a standard deviation, so a median of five is itself rough. In cells of 22 films, nearly all of light elements, eight k-points or single points in a second code (our DFT code) each moved it by under 0.01 eV (under 1%) on average. Relaxing at the final settings moved it by 0.02 eV (1%), mostly through one cell that fell by a fifth. In the learned potential, eight copies of the cell with one molecule lowered it by 0.04 eV (3%) on average, and by up to 0.12 eV, in the 20 that converged. A harder search from another seed gave the same value, to 0.03 eV, in 24 of 28 cells, a lower one in two, a higher one in one, and no path in one. ", "film_alone": {"atoms_in_a_cell": {"O": 72, "Si": 24, "Ti": 12}, "density_g_per_cm3": 2.49, "median_gap_at_Γ_eV": {"r²SCAN+rVV10": 3.71, "rev-vdW-DF2": 3.31, "PBE0-D3(BJ)": 5.78, "r²SCAN": 3.71}}, "definitions": "A cell's path is the lowest that was found on which the gas can go on without end, in any one direction, through the periodic film. A window is a narrow place between two voids, and a top is a maximum of the energy along a path. The barrier to permeation is the highest top's energy minus the free gas's, and is negative where the whole path lies below that. The barrier to diffusion is that top's energy minus the cell's lowest site's, for a gas that has come to equilibrium among the sites. The gas has to stay whole, with no new covalent bond, though it may bind to a metal's ion, and H₂O, NH₃, HF and H₂ to any cation. Nothing here includes pinholes, cracks, grain boundaries, pores wider than a cell or transport after a reaction, any of which can carry far more in a real film. The potential searched the windows, dropping any hop in which the gas reacts, and it alone shows that a path joins up. DFT converged those of its tops that could be the highest, and their rivals, and then relaxed to both sides of the highest. A ring is a loop of the film's bonds at that top. The gas is followed in straight lines from the top to the minima on both sides, and may cross the smallest ring well before or after the top, which counts only if that ring is still whole. A larger ring is also named if one was found around the gas at the top. A top's lowest vibration is taken for the one along the path, and is left out. The gas's vibrations are harmonic, with the film held. One whose force constant is negative or under 0.05 eV/Å² is listed as soft, and is raised to that wherever it's used. The film's strain energy is that of its atoms as they stand, with the gas taken away, minus the relaxed film's. Two of the film's atoms count as bonded up to 0.33 Å beyond their covalent radii's sum, but not a metal to a metal, Si or Ge, nor two cations that only share an edge. A bond is listed as broken or made only if their distance also changes by more than 0.5 Å.", "cells_with_a_value": 5, "median_barrier_to_permeation_eV": {"r²SCAN+rVV10": 1.3, "rev-vdW-DF2": 1.41, "PBE0-D3(BJ)": 1.43, "r²SCAN": 1.56}, "methods_with_dispersion_agree_on_that": {"on_the_sign": true, "spread_eV": 0.13, "as_a_percent_of_r²SCAN+rVV10's": 10}, "median_barrier_to_diffusion_eV": {"r²SCAN+rVV10": 1.49, "rev-vdW-DF2": 1.6, "PBE0-D3(BJ)": 1.64, "r²SCAN": 1.51}, "r²SCAN+rVV10's_medians_with_the_gas's_zero-point_energy_eV": {"permeation": 1.33, "diffusion": 1.5}, "rough_permeability": {"about": "By transition-state theory at each cell's highest top alone: (kT/h) × (q_top/q_gas) × exp(−E/kT) × L²/(3V) ÷ RT. E is the barrier to permeation with no zero-point energy, L the path's repeat and V the cell's volume. q_top is the partition function of the gas's vibrations there, less the lowest, and q_gas the free ideal gas's in a unit volume, both from the bottoms of their wells. Every method takes r²SCAN+rVV10's vibrations. For a dilute gas, the flux through a film is this times the difference in pressure, divided by the thickness. It leaves out other paths and tops, tunnelling, the film's own motion and any change in the film on heating. It's therefore uncertain by a power of ten at best, and by many where the barrier is high, the film is cold or the cells differ.", "median_log10_of_mol_per_m_s_Pa": {"25 °C": {"r²SCAN+rVV10": -36.6, "rev-vdW-DF2": -38.5, "PBE0-D3(BJ)": -38.9, "r²SCAN": -41.0}, "200 °C": {"r²SCAN+rVV10": -28.4, "rev-vdW-DF2": -29.5, "PBE0-D3(BJ)": -29.8, "r²SCAN": -31.1}, "400 °C": {"r²SCAN+rVV10": -24.2, "rev-vdW-DF2": -25.0, "PBE0-D3(BJ)": -25.2, "r²SCAN": -26.1}, "900 °C": {"r²SCAN+rVV10": -19.9, "rev-vdW-DF2": -20.4, "PBE0-D3(BJ)": -20.5, "r²SCAN": -21.0}}, "r²SCAN+rVV10's_in_each_cell": {"25 °C": [-36.6, -34.0, -38.8, -39.6, -34.9], "200 °C": [-28.4, -26.7, -29.6, -30.2, -27.2], "400 °C": [-24.2, -23.0, -25.0, -25.5, -23.4], "900 °C": [-19.9, -19.2, -20.2, -20.7, -19.4]}}, "by_cell": {"cell 1": {"search": "The potential tried 73 windows and relaxed 24 hops among 20 sites, in 16,126 force calls. The path repeats after 11.4 Å. DFT was run at 2 of its 4 tops, and at 1 of rival paths.", "highest_top": {"energy_above_the_free_gas_eV": {"r²SCAN+rVV10": 1.3, "rev-vdW-DF2": 1.39, "PBE0-D3(BJ)": 1.43, "r²SCAN": 1.56}, "r²SCAN+rVV10": {"it_is": "a converged saddle", "zero-point_energy_above_the_free_gas's_eV": 0.03, "gas's_wavenumbers_per_cm": [200, 260], "nearest_contacts_Å": "Ar···O 2.66, Ar···O 2.69, Ar···O 2.70, Ar···O 2.78, Ar···Si 2.87, Ar···O 2.88", "gas's_Bader_charge": -0.02, "from_its_centre_to_the_untouched_film's_nearest_atom_Å": 1.86, "film's_largest_move_Å": "O 0.84", "film's_strain_energy_eV": 0.52, "film's_bonds_changed": "none", "film's_atoms_within_4_Å_of_that_centre": "O -1.87 1.89 -0.06; O 1.55 -2.14 0.52; O 2.67 0.19 0.35; O -0.82 -2.34 -1.26; Si -2.39 0.96 -1.28; O 0.46 2.59 1.16; O -1.30 0.82 -2.49; O -2.77 -0.52 -0.78; O 1.72 0.17 2.45; Si 2.37 -1.16 1.56; Ti 2.07 1.89 1.58; Si -2.36 -2.08 -0.76; Si -0.99 3.08 0.57; Ti 0.58 -3.25 -0.52; O -2.46 -2.63 0.77; O 1.64 2.77 -1.92"}}, "barrier_to_diffusion_eV": {"r²SCAN+rVV10": 1.57, "rev-vdW-DF2": 1.6, "PBE0-D3(BJ)": 1.67, "r²SCAN": 1.61}, "the_step_across_that_top_in_r²SCAN+rVV10": {"gas's_move_Å": 6.5, "film's_largest_move_Å": 0.5, "smallest_ring_found_that_the_gas_passes_through": "Ti₂Si₄O₆", "top_above_the_minima_on_its_two_sides,_at_the_relaxations'_settings_eV": [1.57, 0.72]}}, "cell 2": {"search": "The potential tried 74 windows and relaxed 21 hops among 14 sites, in 16,157 force calls. The path repeats after 11.8 Å. DFT was run at 2 of its 3 tops, and at 0 of rival paths.", "highest_top": {"energy_above_the_free_gas_eV": {"r²SCAN+rVV10": 1.15, "rev-vdW-DF2": 1.19, "PBE0-D3(BJ)": 1.41, "r²SCAN": 1.4}, "r²SCAN+rVV10": {"it_is": "a converged saddle", "zero-point_energy_above_the_free_gas's_eV": 0.03, "gas's_wavenumbers_per_cm": [190, 250], "nearest_contacts_Å": "Ar···O 2.67, Ar···O 2.68, Ar···O 2.75, Ar···Ti 2.80, Ar···O 2.82, Ar···O 2.83", "gas's_Bader_charge": -0.01, "from_its_centre_to_the_untouched_film's_nearest_atom_Å": 2.19, "film's_largest_move_Å": "O 0.71", "film's_strain_energy_eV": 0.51, "film's_bonds_changed": {"made": {"Ti–O": 1}}, "film's_atoms_within_4_Å_of_that_centre": "O 0.76 1.61 1.99; O -2.40 -0.40 -1.11; O 2.69 0.39 0.45; Ti -2.24 1.45 -0.84; O 1.97 -1.83 -0.85; O -0.51 -2.52 -1.18; O -1.01 2.78 0.05; Si -1.60 -1.58 -1.94; Si 2.92 -1.21 0.30; Ti -0.98 2.13 2.14; Si 2.34 1.37 1.70; O -2.63 1.38 1.28; O -0.83 -0.74 -3.11; O -1.45 1.82 -2.52; Si 1.02 -3.06 -1.34; O 2.60 -1.85 1.79"}}, "barrier_to_diffusion_eV": {"r²SCAN+rVV10": 1.41, "rev-vdW-DF2": 1.39, "PBE0-D3(BJ)": 1.64, "r²SCAN": 1.46}, "the_step_across_that_top_in_r²SCAN+rVV10": {"gas's_move_Å": 6.9, "film's_largest_move_Å": 0.1, "smallest_ring_found_that_the_gas_passes_through": "Ti₂Si₄O₆", "top_above_the_minima_on_its_two_sides,_at_the_relaxations'_settings_eV": [1.35, 1.37]}}, "cell 3": {"search": "The potential tried 72 windows and relaxed 30 hops among 22 sites, in 16,075 force calls. The path repeats after 16.3 Å. DFT was run at 2 of its 8 tops, and at 0 of rival paths.", "highest_top": {"energy_above_the_free_gas_eV": {"r²SCAN+rVV10": 1.45, "rev-vdW-DF2": 1.6, "PBE0-D3(BJ)": 1.52, "r²SCAN": 1.71}, "r²SCAN+rVV10": {"it_is": "a converged saddle", "zero-point_energy_above_the_free_gas's_eV": 0.03, "gas's_wavenumbers_per_cm": [190, 260], "nearest_contacts_Å": "Ar···O 2.59, Ar···O 2.59, Ar···O 2.72, Ar···O 2.78, Ar···O 2.81, Ar···Si 2.88", "gas's_Bader_charge": 0.0, "from_its_centre_to_the_untouched_film's_nearest_atom_Å": 2.19, "film's_largest_move_Å": "O 0.45", "film's_strain_energy_eV": 0.68, "film's_bonds_changed": "none", "film's_atoms_within_4_Å_of_that_centre": "O 2.45 0.33 -0.78; O -2.55 0.32 -0.34; O 1.10 -2.15 1.25; O 0.81 2.49 -0.92; O -1.68 -1.73 1.44; Si 2.18 1.86 -0.35; Si -0.44 -2.70 1.07; O 2.09 1.96 1.25; Ti -2.89 -0.34 1.33; O -0.56 -3.16 -0.49; O -1.43 1.93 -2.23; Si -2.73 1.57 -1.33; O -2.25 0.99 2.41; Si 0.01 2.66 -2.31; O -1.12 -1.88 -2.78; O 2.54 -2.11 -1.88; Ti 3.63 -0.93 -1.02; Si -1.15 -3.27 -1.97"}}, "barrier_to_diffusion_eV": {"r²SCAN+rVV10": 1.49, "rev-vdW-DF2": 1.54, "PBE0-D3(BJ)": 1.49, "r²SCAN": 1.5}, "the_step_across_that_top_in_r²SCAN+rVV10": {"gas's_move_Å": 6.6, "film's_largest_move_Å": 0.8, "smallest_ring_found_that_the_gas_passes_through": "Ti₃Si₄O₇", "top_above_the_minima_on_its_two_sides,_at_the_relaxations'_settings_eV": [1.09, 1.23]}}, "cell 4": {"search": "The potential tried 73 windows and relaxed 22 hops among 18 sites, in 14,839 force calls. The path repeats after 11.8 Å. DFT was run at 1 of its 2 tops, and at 1 of rival paths.", "highest_top": {"energy_above_the_free_gas_eV": {"r²SCAN+rVV10": 1.48, "rev-vdW-DF2": 1.63, "PBE0-D3(BJ)": 1.61, "r²SCAN": 1.73}, "r²SCAN+rVV10": {"it_is": "a converged saddle", "zero-point_energy_above_the_free_gas's_eV": 0.03, "gas's_wavenumbers_per_cm": [210, 250], "nearest_contacts_Å": "Ar···O 2.64, Ar···O 2.66, Ar···O 2.74, Ar···O 2.77, Ar···O 2.77, Ar···O 2.93", "gas's_Bader_charge": -0.02, "from_its_centre_to_the_untouched_film's_nearest_atom_Å": 2.11, "film's_largest_move_Å": "O 0.59", "film's_strain_energy_eV": 0.64, "film's_bonds_changed": "none", "film's_atoms_within_4_Å_of_that_centre": "O 0.24 -1.90 -1.82; O -2.32 -0.23 1.28; O 2.52 -0.03 -1.06; O 1.28 2.45 0.03; O -0.30 1.23 2.47; O -2.27 -1.48 -1.12; Si -1.48 0.15 2.62; Ti 1.72 -0.93 -2.37; Ti 0.30 2.67 1.52; Si -3.15 -0.86 0.06; Si -1.30 -2.02 -2.28; Ti 2.85 1.75 -0.48; O 0.78 0.23 -3.43; O 3.16 0.97 1.38; O -0.90 -1.24 3.25; O 1.85 -0.62 3.20; O -1.25 3.42 0.98; O -1.43 -3.31 1.60; Si 3.18 -0.35 2.32"}}, "barrier_to_diffusion_eV": {"r²SCAN+rVV10": 1.76, "rev-vdW-DF2": 1.87, "PBE0-D3(BJ)": 1.86, "r²SCAN": 1.81}, "the_step_across_that_top_in_r²SCAN+rVV10": {"gas's_move_Å": 6.4, "film's_largest_move_Å": 0.2, "smallest_ring_found_that_the_gas_passes_through": "Ti₃Si₃O₆", "top_above_the_minima_on_its_two_sides,_at_the_relaxations'_settings_eV": [1.49, 1.72]}}, "cell 5": {"search": "The potential tried 71 windows and relaxed 10 hops among 21 sites, in 9,796 force calls. The path repeats after 11.8 Å. DFT was run at 1 of its 3 tops, and at 0 of rival paths.", "highest_top": {"energy_above_the_free_gas_eV": {"r²SCAN+rVV10": 1.2, "rev-vdW-DF2": 1.41, "PBE0-D3(BJ)": 1.32, "r²SCAN": 1.45}, "r²SCAN+rVV10": {"it_is": "a converged saddle", "zero-point_energy_above_the_free_gas's_eV": 0.03, "gas's_wavenumbers_per_cm": [190, 240], "nearest_contacts_Å": "Ar···O 2.66, Ar···O 2.75, Ar···O 2.79, Ar···O 2.80, Ar···O 2.81, Ar···O 2.90", "gas's_Bader_charge": -0.01, "from_its_centre_to_the_untouched_film's_nearest_atom_Å": 1.75, "film's_largest_move_Å": "O 1.11", "film's_strain_energy_eV": 0.56, "film's_bonds_changed": "none", "film's_atoms_within_4_Å_of_that_centre": "O -0.88 -2.13 -1.34; O 1.08 2.52 -0.22; O 0.61 1.44 2.31; O -0.97 -0.63 2.54; O -0.04 1.49 -2.38; O 0.02 -2.69 1.09; Si 1.37 1.96 -1.72; O 2.45 0.76 -1.70; Si 0.13 -3.04 -0.47; O -2.81 -0.18 -1.45; Si 1.29 2.57 1.39; Si -2.45 -1.77 -1.16; Si -0.54 0.76 3.22; Si -0.64 -2.22 2.48; O 1.66 -2.83 -0.91; O -3.07 -2.34 0.19"}}, "barrier_to_diffusion_eV": {"r²SCAN+rVV10": 1.48, "rev-vdW-DF2": 1.69, "PBE0-D3(BJ)": 1.45, "r²SCAN": 1.51}, "the_step_across_that_top_in_r²SCAN+rVV10": {"gas's_move_Å": 6.1, "film's_largest_move_Å": 0.7, "smallest_ring_found_that_the_gas_passes_through": "Si₇O₇", "larger_ring_found_around_the_gas_at_the_top": "TiSi₇O₈", "top_above_the_minima_on_its_two_sides,_at_the_relaxations'_settings_eV": [1.43, 1.26]}}}, "notes_on_the_results": {"doubts": ["At cell 3's lowest site, the film has settled 0.09 eV below its first form, even with the gas taken out, so that energy counts from the settled film."]}, "run_times": ["r²SCAN+rVV10 relaxation and vibrations of the free gas, in VASP (1 atoms): 98 s on 16 vCPUs (Intel Xeon).", "single points in r²SCAN+rVV10, then rev-vdW-DF2, then r²SCAN, then PBE0-D3(BJ), in VASP, 17 runs (1 to 109 atoms): 177 to 4,213 s each on 16 vCPUs (AMD EPYC, Intel Xeon).", "r²SCAN+rVV10 relaxation of the film alone, in VASP, 13 runs (108 atoms): 291 to 1,948 s each on 16 vCPUs (AMD EPYC, Intel Xeon).", "the search for sites and paths with the learned potential PET-MAD-S 1.6, 5 runs (109 atoms): 1,948 to 3,028 s each on 16 vCPUs (AMD EPYC, Intel Xeon).", "r²SCAN+rVV10 relaxation of the gas at a site, in VASP, 15 runs (109 atoms): 179 to 1,035 s each on 16 vCPUs (AMD EPYC, Intel Xeon).", "r²SCAN+rVV10 search for the saddle at a top, in VASP, 10 runs (109 atoms): 526 to 947 s each on 16 vCPUs (AMD EPYC, Intel Xeon).", "r²SCAN+rVV10 relaxations from both sides of the highest top, in VASP, 5 runs (109 atoms): 1,723 to 3,785 s each on 16 vCPUs (AMD EPYC, Intel Xeon).", "single points in r²SCAN+rVV10, in VASP, 10 runs (108 atoms): 405 to 733 s each on 16 vCPUs (AMD EPYC, Intel Xeon).", "r²SCAN+rVV10 vibrations of the gas in the held film, in VASP, 10 runs (109 atoms): 680 to 1,059 s each on 16 vCPUs (AMD EPYC, Intel Xeon)."]}